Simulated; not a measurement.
{"formula": "LuYO2(O2)", "space_group": "Cm", "property": "Seebeck coefficient against doping and temperature", "of": {"carriers": "holes"}, "method": {"name": "Boltzmann equation at a constant relaxation time, on HSE06's bands with spin–orbit coupling", "program": "The DFT code and BoltzTraP2 26.3.1", "known_error": "In our only tests with gaps over 1 eV in r²SCAN, on three oxides and TiCoSb, whose gaps reach 2.2 eV, it fell short of all 14 measured coefficients, typically by a third. Our tests had bands that were fitted to HSE06's levels at fewer k-points."}, "notes": ["Each mass is that of one parabolic band with as many holes and the same conductivity or Seebeck coefficient.", "The values without an axis are for grains of all orientations side by side. In so low a symmetry the axes are the conductivity's principal ones, which are found anew at each doping and temperature.", "While one sign of carrier conducts, the coefficient depends on how the relaxation time changes with energy, and not on its length. The second set of values has scattering in proportion to the density of states, which in doped crystals missed measurements by more, nearly always falling short, and sometimes had the wrong sign.", "Doping only moves the Fermi level in the static crystal's bands, which is crude at 10²¹ per cm³. Phonon drag and polarons are left out, and whether the crystal can be so doped or so heated isn't calculated.", "The remaining notes are on the crystal's structure and ground state.", "The gap in r²SCAN is typically 20 to 30% too narrow, by our tests."], "caution": "Some of these results are doubtful; see the notes after them.", "structure": {"cell": {"a": 6.77, "b": 3.65, "c": 6.103, "beta": 96.04}, "sites": [["Lu", "2a", 0, 0, 0], ["Y", "2a", 0.3635, 0, 0.457], ["O", "2a", 0.0346, 0, 0.3693], ["O", "2a", 0.327, 0, 0.0773], ["O", "2a", 0.5872, 0, 0.7842], ["O", "2a", 0.7745, 0, 0.6817]], "relaxed_in": "r²SCAN", "starting_structure": "a calculated one from the Alexandria database"}, "values": {"net_doping_per_cm3": [1e+18, 1e+19, 1e+20, 1e+21], "seebeck_coefficient_microvolt_per_K": {"300 K": [661, 463, 268, 116], "600 K": [780, 582, 386, 206], "900 K": [841, 642, 445, 253]}, "seebeck_coefficient_with_scattering_by_density_of_states_microvolt_per_K": {"300 K": [617, 419, 224, 36], "600 K": [696, 498, 301, 115], "900 K": [760, 562, 364, 176]}, "seebeck_coefficient_by_axis_microvolt_per_K": {"best conducting": {"300 K": [659, 461, 265, 111], "600 K": [776, 578, 382, 204], "900 K": [840, 642, 444, 253]}, "second": {"300 K": [668, 470, 275, 125], "600 K": [785, 587, 390, 209], "900 K": [840, 642, 444, 252]}, "third": {"300 K": [655, 457, 265, 128], "600 K": [789, 591, 395, 218], "900 K": [851, 653, 455, 264]}}, "conductivity_over_relaxation_time_1e18_per_ohm_m_s": {"300 K": [0.013, 0.13, 1.3, 11], "600 K": [0.011, 0.11, 1.1, 9.8], "900 K": [0.0088, 0.088, 0.87, 8.3]}, "conductivity_over_relaxation_time_by_axis_1e18_per_ohm_m_s": {"best conducting": {"300 K": [0.025, 0.25, 2.4, 21], "600 K": [0.02, 0.2, 1.9, 18], "900 K": [0.016, 0.16, 1.6, 15]}, "second": {"300 K": [0.012, 0.12, 1.2, 11], "600 K": [0.011, 0.11, 1.1, 9.9], "900 K": [0.0088, 0.088, 0.87, 8.4]}, "third": {"300 K": [0.0023, 0.023, 0.22, 1.9], "600 K": [0.0019, 0.019, 0.19, 1.8], "900 K": [0.0016, 0.016, 0.16, 1.6]}}, "fermi_level_below_the_valence_band_top_eV": {"300 K": [-0.13, -0.07, -0.01, 0.09], "600 K": [-0.33, -0.22, -0.09, 0.04], "900 K": [-0.57, -0.39, -0.21, -0.02]}, "conductivity_mass_in_electron_masses": {"300 K": [2.2, 2.2, 2.2, 2.5], "600 K": [2.6, 2.6, 2.7, 2.9], "900 K": [3.2, 3.2, 3.2, 3.4]}, "seebeck_mass_in_electron_masses": {"300 K": [3.7, 3.7, 3.7, 4.3], "600 K": [4.6, 4.6, 4.6, 5.1], "900 K": [4.9, 4.9, 4.9, 5.0]}, "highest_power_factor_over_relaxation_time_1e10_W_per_m_K2_s": {"300 K": 15, "600 K": 42, "900 K": 53}, "doping_at_that_power_factor_per_cm3": {"300 K": 1e+21, "600 K": 1e+21, "900 K": 1e+21}, "seebeck_coefficient_at_that_power_factor_microvolt_per_K": {"300 K": 116, "600 K": 206, "900 K": 253}, "gap_of_these_bands_eV": 5.8}, "ground_state": {"method": "r²SCAN", "program": "dft", "energy_above_hull_meV_per_atom": 17, "magnetic_order": "none"}, "notes_on_the_results": {"notes": ["HSE06's levels were calculated at every k-point. A rough fit to them, from r²SCAN's bands, served only to choose the first of those k-points.", "The bands have a gap of 5.80 eV, against a gap of 4.32 eV in r²SCAN with spin–orbit coupling.", "Within 0.3 eV of their top, the valence bands have maxima at the zone-boundary point k = (1, 0, 0) (one valley), at the zone-boundary point k = (0.5, 0.5, −0.5) (2 valleys, 0.10 eV lower) and at the zone-boundary point k = (1, 0, −0.5) (one valley, 0.15 eV lower). Here k is in the reciprocal axes of the conventional cell. Valleys with a barrier of under 15 meV between them count as one. Where two bands cross, the interpolation can make the crossing look like a valley.", "The sums count the calculated bands' states within 1.2 eV of the band edges, with BoltzTraP2's limit on the Fermi function's argument (fd._FD_XMAX) set to 60. For the second set, our script finds the mean squared velocity at each energy in bins of 0.005 meV, on up to eight randomly shifted k-meshes.", "BoltzTraP2 interpolated the bands from 438 k-points that symmetry leaves distinct, and misses further points near the edges by about 1 meV. As a check, the sums were repeated with those further points in the interpolation, with other random shifts. That changes the given tables of Seebeck coefficients and conductivities by 1% or less, with a coefficient's size taken as at least 86 μV/K and at most 500.", "The highest power factor is sought among the dopings of 10¹⁷ to 10²¹ per cm³ that give the coefficient the carriers' own sign, and leave the Fermi level within 0.5 eV of the gap. At 300, 600 and 900 K it is still rising at one of those limits."]}, "run_times": {"this_property": ["r²SCAN+SOC single point with band energies, 5 runs (6 atoms, 128 k-points): from 9 s (bands at 78 k-points) to 15 s (bands at 186 k-points) on 16 vCPUs (AMD EPYC), summing to 64 s.", "r²SCAN+SOC single point with band energies, 2 runs (6 atoms, 128 k-points): 18 s (bands at 32 k-points) and 18 s (bands at 24 k-points) on 4 vCPUs (AMD EPYC).", "Gaussian-process model of a hybrid's correction to the bands, 4 runs: 4 to 10 s each on 4 vCPUs (AMD EPYC), summing to 26 s.", "HSE06+SOC single point with band energies, 3 runs (6 atoms, 75 k-points, light settings): from 37 s (bands at 28 k-points) to 46 s (bands at 20 k-points) on 16 vCPUs (AMD EPYC), summing to 2.1 min.", "HSE06+SOC single point with band energies, 5 runs (6 atoms, 75 k-points, light settings): from 1.8 min (bands at 32 k-points) to 9.9 min (bands at 207 k-points) on 16 vCPUs (Intel Xeon), summing to 27 min.", "BoltzTraP2, band interpolation and Boltzmann transport, 2 runs (6 atoms, 12 bands): 42 s (438 irreducible k-points) and 52 s (478 irreducible k-points) on 4 vCPUs (AMD EPYC).", "BoltzTraP2, band interpolation and search for valleys (6 atoms, 12 bands, 438 irreducible k-points): 13 s on 4 vCPUs (AMD EPYC).", "Together these used 8.1 vCPU-hours."]}}